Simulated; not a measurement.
{"formula": "Ba6Bi3O2", "space_group": "I4/mmm", "property": "surface energy and work function", "of": {"face": "(0 0 1)", "termination": "Ba, with Bi at 0.55 Å beneath it as cut"}, "method": {"name": "r²SCAN+rVV10 on a slab", "program": "dft", "known_error": "In our r²SCAN tests, work functions were 0.2 eV too low on average and up to 0.7 (37 faces of 16 crystals), and five elements' mean surface energies within 21% of measurement; compounds' are untested."}, "notes": ["The surface stress is rough: in our test on one face of a metal, it went from 0.8 to 1.9 N/m with the mesh and the thickness.", "The cut breaks 7.1 Ba–Bi (3.69 Å) bonds per nm², for the two new faces together.", "The slab is bare and stoichiometric. A learned potential (PET-OMat) chose its cut and starting positions, from which r²SCAN+rVV10 relaxed it. A reconstruction may have been missed, and no other thickness was tried.", "The values leave out spin–orbit coupling."], "caution": "Some of these results are doubtful; see the notes after them.", "structure": {"cell": {"a": 5.301, "c": 28.404}, "sites": [["Ba", "4e", 0, 0, 0.3052], ["Ba", "8g", 0, 0.5, 0.0857], ["Bi", "2a", 0, 0, 0], ["Bi", "4e", 0, 0, 0.1753], ["O", "4e", 0, 0, 0.3944]], "relaxed_in": "r²SCAN+rVV10", "starting_structure": "a calculated one from the Alexandria database", "slab": {"atoms": 11, "thickness_A": 14.2, "surface_cell": {"a": 5.3, "b": 5.3, "gamma": 90.0}}}, "values": {"surface_energy_J_per_m2": 0.32, "work_function_eV": 3.3, "tensile_surface_stress_averaged_over_directions_N_per_m": 0.2, "outer_atoms_move_out_from_slab_middle_A": {"Ba": -0.06}}, "ground_state": {"method": "r²SCAN+rVV10", "program": "dft", "energy_above_hull_meV_per_atom": 64, "magnetic_order": "none"}, "notes_on_the_results": {"notes": ["The atoms of so soft a crystal can stay where the learned potential left them, with forces under the limit, so the outer atoms' moves are unsure.", "The remaining notes are on the crystal's structure and ground state.", "Spin–orbit coupling takes the ground state's density of states at the Fermi level from 0.54 to 0.36 per eV per atom. So large a change may come from a sharp peak, and is then unreliable."]}, "run_times": {"this_property": ["The learned potential PET-OMat, first guess at the structure, which DFT may not use (11 atoms): 10 s on 4 vCPUs (AMD EPYC).", "The learned potential PET-OMat, screening and relaxations of candidate slabs, 3 runs (at most 112 atoms): from 60 s (1 face) to 3.8 min (13 faces) on 16 vCPUs, summing to 6.1 min.", "r²SCAN+rVV10 relaxation in a fixed cell, 3 runs (cell with vacuum): from 10 s (11 atoms, 49 k-points, 4 steps) to 72 s (33 atoms, 21 k-points, 5 steps) on 16 vCPUs (AMD EPYC), summing to 2.0 min.", "r²SCAN+rVV10 single point, 6 runs: from 10 s (11 atoms, 121 k-points, cell with vacuum) to 73 s (33 atoms, 44 k-points, cell with vacuum) on 16 vCPUs (AMD EPYC), summing to 4.1 min.", "Together these used 3.3 vCPU-hours.", "These runs were for 3 cuts of its faces together."]}}